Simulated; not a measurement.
{"title": "A matched pair for the selective deposition of Mo: MoCl₅, with hexyne as the inhibitor, on Mo(110) and on ZrO₂", "precursor": "MoCl₅ [molybdenum pentachloride]", "inhibitor": "hexyne [3-hexyne]", "co-reactant": "H₂ [hydrogen]", "series": ["Selective deposition: MoCl₅ [molybdenum pentachloride], after each inhibitor, on two surfaces. The first is bare Mo(110), and the second is hydroxylated monoclinic ZrO₂(-111), with 4.5 bridging OH per nm²", "Selective deposition: MoCl₅ [molybdenum pentachloride], after hexyne [3-hexyne], on two surfaces. The first is bare Mo(110), and the second is each member in turn"], "method": "Plane-wave PAW DFT, on periodic slabs. Learned potentials quenched any glass and proposed the poses and paths, and r²SCAN+rVV10 refined the lowest, so it gives the structures, bond lengths and charges. The other functionals' energies are single points on those structures, with hybrids only where the slab has a gap. A lower pose or path may exist, and only a few sorts of first reaction were searched. On a layer those were up to three sorts at what is left of the surface, and one attack on the inhibitor.", "known_errors": "Such calculations failed our test of whether they predict a measured selectivity. A kinetic rule, which we fixed beforehand, turned their energies into a call of growth on one surface, on the other, or with no selectivity. It was right for 22 of 50 published cases (44%), where always saying “no selectivity” is right for 25. Of the 25 selective cases it got 6 and had 3 backwards, and it called 9 of the other 25 selective. Where all the functionals agreed it was right for 19 of 38. On 24 further cases it got 11, as does that same guess. This tests the slabs, the energies and that rule together, and says nothing of any one energy's accuracy. The simpler comparisons of rates that are given here weren't tested themselves, and neither they nor the methods' agreement should be read as a forecast of whether or where a film grows. Each surface is one small, ideal patch, which is taken to stay as it is. A rate is that of the most reactive site that was found, however scarce, so a face with few such sites can seem as reactive as one with many. Steps, grain boundaries, dirt, later reactions, the precursor's decomposition in the gas and the growth of nuclei are left out, so a ratio of first steps' rates isn't a film's selectivity. This method's transition states missed our check against measurements: r²SCAN+rVV10 put 18 of 19, mostly of small molecules on silicon and metals, lower against the gas than experiments do, and was off by 0.38 eV on average (76% of their mean size, or 3.7 decades in a rate at 250 °C), and rev-vdW-DF2 by 0.30 eV (59%). A second check judged r²SCAN+rVV10's mean errors by pass marks that we fixed beforehand. Its measurements are mostly of small molecules, and its desorptions mostly of weakly bound ones, near 200 K. The 55 free-energy barriers to desorption from metals were 22% off, mostly too high, which passes, but is no better than guessing one value for all (rev-vdW-DF2 was 30% off, mostly too low, and misses). Without Au and Ag r²SCAN+rVV10's error is 32%, which would miss. The 31 on bare oxides and graphite were 18% off, which passes (rev-vdW-DF2 was 29% off, and misses). The 20 prefactors of desorption were 1.5 decades off, mostly too high, which only just passes, but is no better than guessing one value for all. The 16 free-energy barriers to a first reaction on metals were 26% off, mostly too low, which misses (rev-vdW-DF2 was 26% off, mostly too low, and misses). The 14 free-energy barriers to a layer's decomposition on metals were 51% off, mostly too high, which misses, and is no better than guessing one value for all (rev-vdW-DF2 was 50% off, and misses). The worst was four times too high, in a perfect layer that left its fragments no free site, and 3 more layers gave no value. The 10 chances that a precursor reacts at a collision were 4.2 decades off, too high in 8, which misses, and is no better than guessing one value for all (rev-vdW-DF2 was 4.0 decades off, too high in 8, and misses). About half of those references are our estimates from the dose that saturates a face, whereas the calculation is for its best site. The 12 chances that H₂ or CH₄ reacts at a collision with a metal were 1.6 decades off, too high in 12, which passes (rev-vdW-DF2 was 1.0 decades off, too high in 10, and passes). The 43 full layers' densities were 27% off, which misses. On metals the outcome was right for 42 of 43 molecules that react on heating, and 18 of 27 that leave whole, which misses. Another 5 of its slowest cases hadn't ended. No rate was checked for a precursor of Mo, Ru or Hf, on a native oxide, or for any precursor on a layer.", "definitions": "Energies are electronic ones, in eV, with no zero-point term. A binding energy, a top and a reaction energy count from the surface and the molecule apart, and are negative where they lie lower. A reaction's top is its highest saddle, or what stands in for one, and its products may lie higher still. Its barrier is that top above the whole molecule's bound state, as it's given. No barrier was searched between that state and the gas or a path's start, so the desorption barrier is taken as the binding's size. A reaction's values are those of the site where its path was followed, and its product may lie lower at another. A table of the fastest reaction's rates takes each method's own fastest at each temperature. But on a layer each reaction's way in from the gas was followed too, and gives the top where it's the harder step. A layer's loss counts from the intact layer, with any co-reactant apart. It's that of one of the better-held molecules, so a weaker one may go sooner, and the last ones later. A method that has no value for it is given r²SCAN+rVV10's in the fates. Those and the uptakes are a freshly dosed layer's, before any co-reactant. A star marks what is bound to the surface, and ·H a molecule or ligand that has taken up a hydrogen.", "rates": {"about": "Rates are by transition-state theory, from each named method's energies on r²SCAN+rVV10's structures, with a value for each temperature. The spread is the range of the methods' logarithms. rev-vdW-DF2 and optB88-vdW are close kin, so their agreement shows little. Gases are ideal, with their translation, rigid rotation, symmetry number and spin. Calculated vibrations are r²SCAN+rVV10's harmonic ones, of the whole molecule and of the surface's light atoms that it engages. A small imaginary one counts as real, and any under 50 cm⁻¹ is raised to that. Vibrations from the clean face are r²SCAN+rVV10's harmonic ones for the same sort of state without the inhibitor, so they leave out any entropy that crowding takes. Estimated vibrations come from a rule of ours, which turns a gas's rigid motions into soft vibrations and is fitted to calculated ones, so their prefactors are only typical ones. On 919 calculated states, most of them outside that fit, it misses the free energy's thermal part by 12% on average (about 13-fold in a rate at 280 °C), and by far more with bulky ligands, so it's shifted to match a like calculated state where there is one. Every site is taken to cover 0.2 nm², to match the calculated one, to ignore its neighbours and to trap each molecule that strikes it while it's empty. Desorption follows from that by detailed balance. “At once” marks a constant over kT/h, about 10¹³ s⁻¹, where this theory fails and no spread is given. A reaction's rate is how fast an unreacted site is converted for good, if that were its only reaction. A product can fall back until its by-product leaves, or until a further step uses it up, which is assumed to take a second. Only the time that a site spends unreacted is counted, so a rate can exceed that step's. A reaction with no barrier, whose product lies below the bound molecule, is taken straight from the gas, with no wait as that molecule, so its rate is an upper limit. A layer's group that leaves as a molecule counts as lost only once it's in the gas. An H atom that splits off an arriving molecule on a metal is assumed not to return. The rate includes the wait for a molecule, so it can't exceed the collisions, and methods that all reach that limit may still differ on the barrier. Tunnelling, other conformers and a weakly bound molecule's free gliding are left out, so the spread isn't the whole error. These are single steps on an ideal face, and not rates of growth.", "celsius": [250, 400, 550], "pressures_Pa": {"precursor": 10, "inhibitor": 100, "co-reactant": 100}}, "surfaces": {"Mo(110)": {"is": "bare Mo(110)", "work_function_eV": {"r²SCAN+rVV10": 4.74}}, "ZrO₂": {"is": "hydroxylated monoclinic ZrO₂(-111), with 4.5 bridging OH per nm²", "note": "Every OH bridges two Zr, whereas half of those on the like face of HfO₂ are terminal, so the two differ in their sites as well as their cation.", "slab's_band_edges_from_the_vacuum_eV": {"r²SCAN+rVV10": {"highest_filled": -6.52, "lowest_empty": -2.09}, "HSE06-D3(BJ)": {"highest_filled": -7.22, "lowest_empty": -1.67}}}}, "precursor_on_the_clean_surfaces": {"Mo(110)": {"cell": "1.12 nm², 64 atoms before the gas, 3×3 k-points and 510 eV", "doubts": ["Some of these results are doubtful; see the notes after them."], "whole_molecule": {"held_by": "4 bonds between its Mo and the face's Mo and 8 bonds between its Cl and the face's Mo", "shortest_distances_Å": {"its Mo to the face's Mo": 2.58, "its Cl to the face's Mo": 2.41}, "its_most_stretched_bond": "Mo–Cl, by 16%", "bader_charge_of_the_bound_molecule_e": -1.8, "binding_energy_eV": {"r²SCAN+rVV10": -6.78, "rev-vdW-DF2": -6.31, "optB88-vdW": -6.23, "spread": "0.55 eV (8%)"}, "vibrations": "calculated", "desorption": {"log10_prefactor_per_second_at_400_C": 17.4, "log10_rate_constant_per_second": {"r²SCAN+rVV10": [-46.6, -32.3, -23.3], "rev-vdW-DF2": [-42.0, -28.8, -20.4], "optB88-vdW": [-41.3, -28.2, -19.9], "spread": [5.3, 4.1, 3.4]}}}, "fastest_reaction_by_r²SCAN+rVV10_at_400_C": {"equation": "MoCl₅ → MoCl₄* + Cl*", "doubts": ["Some of these results are doubtful; see the notes after them."], "sort": "scission of its Mo–Cl bond", "bader_charge_of_the_gas's_atoms_at_its_end_e": -2.19, "reaction_energy_eV": {"r²SCAN+rVV10": -7.56, "rev-vdW-DF2": -6.98, "optB88-vdW": -6.85, "spread": "0.71 eV (9%)"}, "vibrations": "calculated", "notes_on_the_results": {"doubts": ["No barrier was found on the path to its product, so its rate is an upper limit."]}}, "notes_on_the_results": {"doubts": ["The search for poses also met a reacted state (MoCl₅ → MoCl₃* + Cl* + Cl*) at about -7.7 eV in r²SCAN+rVV10, below the bound molecule and every product on the surface that is given. No path to it is given, so the molecule may be held more firmly than these values and rates suggest."]}}, "ZrO₂": {"cell": "1.33 nm², 126 atoms before the gas, 1×1 k-points and 540 eV", "doubts": ["Some of these results are doubtful; see the notes after them."], "whole_molecule": {"held_by": "1 bond between its Mo and the face's O, 3 bonds between its Cl and the face's Zr and 3 hydrogen bonds between its Cl and the face's H", "shortest_distances_Å": {"its Mo to the face's O": 1.73, "its Cl to the face's Zr": 2.79, "its Cl to the face's H": 2.28}, "its_most_stretched_bond": "Mo–Cl, by 15%", "bader_charge_of_the_bound_molecule_e": -0.65, "binding_energy_eV": {"r²SCAN+rVV10": -3.32, "rev-vdW-DF2": -2.8, "optB88-vdW": -3.0, "HSE06-D3(BJ)": -3.8, "ωB97M-V": -3.63, "spread": "1.00 eV (30%)"}, "vibrations": "calculated", "desorption": {"log10_prefactor_per_second_at_400_C": 17.6, "log10_rate_constant_per_second": {"r²SCAN+rVV10": [-13.1, -6.2, -1.9], "rev-vdW-DF2": [-8.0, -2.3, 1.3], "optB88-vdW": [-10.0, -3.8, 0.1], "HSE06-D3(BJ)": [-17.7, -9.8, -4.8], "ωB97M-V": [-16.1, -8.5, -3.8], "spread": [9.7, 7.5, 6.1]}}}, "fastest_reaction_by_r²SCAN+rVV10_at_400_C": {"equation": "MoCl₅ → MoCl₄* + Cl*, with one of the face's O pulled off it and onto the Mo in the product's settled form", "doubts": ["Some of these results are doubtful; see the notes after them."], "sort": "scission of its Mo–Cl bond", "lengths_at_its_top_Å": {"Mo–Cl, parting": 3.56, "Mo–O, forming": 1.71, "Cl–Zr, forming": 2.54}, "bader_charge_of_the_gas's_atoms_at_its_end_e": -0.82, "reaction_energy_eV": {"r²SCAN+rVV10": -3.86, "rev-vdW-DF2": -3.26, "optB88-vdW": -3.47, "HSE06-D3(BJ)": -4.39, "ωB97M-V": -4.4, "spread": "1.14 eV (30%)"}, "vibrations": "calculated and estimated", "log10_prefactor_per_second_at_400_C": 13.2, "notes_on_the_results": {"doubts": ["Its top has no imaginary vibration among the atoms that were moved, so it's very flat, or needs more of the face to move.", "Its saddle is very loose, or another motion's.", "Its reaction energy is that of a lower form of the product, to which no way was calculated."]}}, "other_reactions": [{"equation": "O–H* + MoCl₅ → O–MoCl₄* + HCl", "r²SCAN+rVV10": {"reaction_energy_with_the_by_product_in_the_gas_eV": -2.68}, "notes_on_the_results": {"doubts": ["A path with a saddle 1.12 eV lower was passed over, for its poorer product or its other stages."]}}], "notes_on_the_results": {"doubts": ["The face has rearranged under the bound molecule, in that 1 of its Zr–O and 1 of its O–H bonds parted. The binding includes that, and no barrier to it was searched for.", "D3's coefficients for Mo switch near these structures, by a step of about 0.11 eV for each such atom, so HSE06-D3(BJ)'s values are less sure."]}}}, "inhibitor_on_the_clean_surfaces": {"Mo(110)": {"cell": "1.12 nm², 64 atoms before the gas, 3×3 k-points and 510 eV", "whole_molecule": {"held_by": "6 bonds between its C and the face's Mo", "shortest_distances_Å": {"its C to the face's Mo": 2.14}, "its_most_stretched_bond": "C–C, by 17%", "bader_charge_of_the_bound_molecule_e": -1.14, "binding_energy_eV": {"r²SCAN+rVV10": -4.51, "rev-vdW-DF2": -4.14, "optB88-vdW": -4.0, "spread": "0.51 eV (11%)"}, "vibrations": "calculated", "desorption": {"log10_prefactor_per_second_at_400_C": 18.6, "log10_rate_constant_per_second": {"r²SCAN+rVV10": [-24.5, -14.9, -8.8], "rev-vdW-DF2": [-20.9, -12.1, -6.5], "optB88-vdW": [-19.6, -11.0, -5.7], "spread": [4.9, 3.9, 3.1]}}}, "fastest_reaction_by_r²SCAN+rVV10_at_400_C": {"equation": "hexyne → C₆H₉* + H*, by C–H scission", "doubts": ["Some of these results are doubtful; see the notes after them."], "sort": "scission of one of its C–H bonds", "lengths_at_its_top_Å": {"C–H, parting": 1.64}, "bader_charge_of_the_gas's_atoms_at_its_end_e": -1.77, "vibrations": "calculated", "log10_prefactor_per_second_at_400_C": 13.3, "notes_on_the_results": {"doubts": ["By r²SCAN+rVV10 at 400 °C its H could return within a second, so its rate holds only if that H is carried off.", "Its reaction energy is that of a lower form of the product, to which no way was calculated."]}}}, "ZrO₂": {"cell": "1.33 nm², 126 atoms before the gas, 1×1 k-points and 540 eV", "whole_molecule": {"held_by": "no bond or hydrogen bond, going by distances", "shortest_distances_Å": {"its H to the face's Zr": 2.79}, "bader_charge_of_the_bound_molecule_e": 0.0, "binding_energy_eV": {"r²SCAN+rVV10": -0.81, "rev-vdW-DF2": -0.67, "optB88-vdW": -0.88, "HSE06-D3(BJ)": -0.95, "ωB97M-V": -0.86, "spread": "0.28 eV (35%)"}, "vibrations": "calculated", "desorption": {"log10_prefactor_per_second_at_400_C": 16.8, "log10_rate_constant_per_second": {"r²SCAN+rVV10": [10.2, 11.7, 12.6], "rev-vdW-DF2": [11.6, 12.8, "at once"], "optB88-vdW": [9.5, 11.2, 12.2], "HSE06-D3(BJ)": [8.9, 10.7, 11.8], "ωB97M-V": [9.8, 11.4, 12.3], "spread": [2.7, 2.1, null]}}}, "fastest_reaction_by_r²SCAN+rVV10_at_400_C": {"equation": "O–H* + hexyne → O–(hexyne·H)*", "doubts": ["Some of these results are doubtful; see the notes after them."], "sort": "addition of the face's O–H across its C≡C bond", "lengths_at_its_top_Å": {"O–C, forming": 2.04}, "bader_charge_of_the_gas's_atoms_at_its_end_e": 0.6, "vibrations": "calculated", "log10_prefactor_per_second_at_400_C": 12.0, "notes_on_the_results": {"doubts": ["By r²SCAN+rVV10 at 400 °C its product mostly falls back, so its rate rests on the assumed further step, and would be higher if that is quicker.", "Its top is that of an earlier step, on the one way that DFT traced back from its path's start, and another way might be lower.", "A path with a saddle 0.34 eV lower was passed over, for its poorer product or its other stages.", "Its reaction energy is that of a lower form of the product, to which no way was calculated."]}}, "other_reactions": [{"equation": "hexyne → C₆H₁₀*, with new covalent bonds", "doubts": ["Its top is the highest structure on the lowest way through all that DFT's search calculated, and may be no true saddle."], "notes_on_the_results": {"doubts": ["At 400 °C its product mostly falls back."]}}]}}, "inhibitor_layers": {"Mo(110)": {"form": "a layer of C₆H₉ from hexyne, held by C–Mo bonds (hexyne → C₆H₉* + ½ H₂)", "molecules_in_the_cell": 5, "molecules_per_nm2": 3.3, "height_Å": 4.7, "bonds_to_the_face": {"C–Mo": {"for_each_molecule": 7.2, "mean_Å": 2.26}}, "share_of_the_face_hidden_from_above": 0.96, "widest_opening_from_above_Å": 0.9, "widest_opening_with_one_missing_Å": 2.6, "energy_of_adding_the_first_eV": {"r²SCAN+rVV10": -3.76, "rev-vdW-DF2": -3.53, "optB88-vdW": -3.39, "spread": "0.37 eV (10%)"}, "loss_by_H₂": {"equation": "C₆H₉* + H₂ → hexyne + H*", "doubts": ["Some of these results are doubtful; see the notes after them."], "note": "In r²SCAN+rVV10 its top is crossed far faster than this, and the rate is set by the escape of what leaves.", "reaction_energy_with_the_by_product_adsorbed_eV": {"r²SCAN+rVV10": -1.22, "rev-vdW-DF2": -1.0, "optB88-vdW": -1.0, "spread": "0.22 eV (18%)"}, "reaction_energy_with_the_by_product_in_the_gas_eV": {"r²SCAN+rVV10": 1.8, "rev-vdW-DF2": 1.67, "optB88-vdW": 1.59, "spread": "0.21 eV (12%)"}, "vibrations": "calculated", "log10_rate_per_molecule_per_second": {"r²SCAN+rVV10": [-10.0, -4.3, -1.7], "rev-vdW-DF2": [-7.2, -3.3, -0.9], "optB88-vdW": [-6.4, -2.7, -0.4], "spread": [3.6, 1.6, 1.3]}, "notes_on_the_results": {"doubts": ["One of its bonds parts where no saddle was located, so its saddle is that of another stage.", "Its saddle is very loose, or another motion's.", "The layer is crowded, in that its weakest molecule gains 1.1 eV less than a lone one in r²SCAN+rVV10. Any one molecule's loss can relieve that, so a fast loss may only thin the layer."]}}}, "ZrO₂": {"form": "a layer of C₆H₁₁ from hexyne, held by C–O and C–Zr bonds, in place of some of the face's H (hexyne + H* → C₆H₁₁*)", "doubts": ["Some of these results are doubtful; see the notes after them."], "molecules_in_the_cell": 4, "molecules_per_nm2": 3.0, "height_Å": 4.1, "bonds_to_the_face": {"C–Zr": {"for_each_molecule": 1.0, "mean_Å": 2.7}, "C–O": {"for_each_molecule": 1.0, "mean_Å": 1.33}}, "share_of_the_face_hidden_from_above": 0.93, "widest_opening_from_above_Å": 1.7, "widest_opening_with_one_missing_Å": 4.0, "face's_protons_left_in_the_cell": {"O–H": 2}, "energy_of_adding_the_first_eV": {"r²SCAN+rVV10": -1.97, "rev-vdW-DF2": -1.78, "optB88-vdW": -1.91, "HSE06-D3(BJ)": -2.11, "ωB97M-V": -1.86, "spread": "0.33 eV (17%)"}, "notes_on_the_results": {"doubts": ["By r²SCAN+rVV10 this form wouldn't be taken up in 100 s at 100 Pa and then stay for a second, between 100 and 300 °C, so the layer may not form.", "Its first molecule's energy is -1.97 eV in r²SCAN+rVV10, where the separate calculation of its reactions on the clean face gave -1.25, at another site or in another pose or cell."]}}}, "precursor_on_a_full_layer": {"Mo(110)": {"cell": "1.54 nm², with 163 atoms in the slab and its layer, 2×2 k-points and a cutoff of 510 eV", "doubts": ["Some of these results are doubtful; see the notes after them."], "not_searched": ["No attack on the inhibitor was searched, since none of the usual sorts suits it and this precursor."], "whole_molecule": {"held_by": "the charge that it has traded with the surface, with no bond or hydrogen bond, going by distances", "shortest_distances_Å": {"its Cl to an inhibitor's H": 2.65}, "height_of_its_Mo_above_the_undisturbed_layer's_highest_heavy_atom_Å": 2.5, "bader_charge_of_the_bound_molecule_e": -0.77, "binding_energy_eV": {"r²SCAN+rVV10": -1.66, "rev-vdW-DF2": -1.29, "optB88-vdW": -1.53, "spread": "0.37 eV (22%)"}, "vibrations": "estimated", "desorption": {"log10_prefactor_per_second_at_400_C": 16.8, "log10_rate_constant_per_second": {"r²SCAN+rVV10": [2.2, 5.5, 7.5], "rev-vdW-DF2": [5.8, 8.3, 9.8], "optB88-vdW": [3.5, 6.5, 8.4], "spread": [3.6, 2.8, 2.3]}}}, "notes_on_the_results": {"doubts": ["The bound precursor is partly or wholly an ion, with no bond to the face or the layer. Such ions repel, so this binding holds only for about one to a cell, and doesn't show that they would fill the sites. No hybrid checked that transfer of charge, which semilocal functionals tend to overstate."]}}, "ZrO₂": "It wasn't calculated, since this layer isn't shown to stay at any of these temperatures, by any of the methods."}, "precursor_on_a_layer_with_one_molecule_missing": {"Mo(110)": {"cell": "1.54 nm², with 148 atoms in the slab and its layer, 2×2 k-points and a cutoff of 510 eV", "not_searched": ["No further reaction was searched, since in the learned potential the precursor reacts freely with the face itself."], "whole_molecule": {"held_by": "bonding of its Mo to the face's Mo and bonding of its Cl to the face's Mo", "shortest_distances_Å": {"its Cl to the face's Mo": 2.41, "its Mo to the face's Mo": 2.6}, "height_of_its_Mo_above_the_undisturbed_layer's_highest_heavy_atom_Å": -1.6, "bader_charge_of_the_bound_molecule_e": -1.86, "binding_energy_eV": {"r²SCAN+rVV10": -5.07, "rev-vdW-DF2": -4.49, "optB88-vdW": -4.46, "spread": "0.61 eV (12%)"}, "vibrations": "estimated", "desorption": {"log10_prefactor_per_second_at_400_C": 18.1, "log10_rate_constant_per_second": {"r²SCAN+rVV10": [-29.5, -18.9, -12.2], "rev-vdW-DF2": [-23.9, -14.5, -8.6], "optB88-vdW": [-23.6, -14.3, -8.4], "spread": [5.9, 4.6, 3.8]}}}, "fastest_reaction_by_r²SCAN+rVV10_at_400_C": {"equation": "MoCl₅ → MoCl₄* + Cl*, where the product has changes beyond this equation (1 more Cl parted from the Mo)", "doubts": ["Some of these results are doubtful; see the notes after them."], "sort": "scission of its Mo–Cl bond", "lengths_at_its_top_Å": {"Mo–Cl, parting": 3.05}, "reaction_energy_eV": {"r²SCAN+rVV10": -5.47, "rev-vdW-DF2": -4.9, "optB88-vdW": -4.83, "spread": "0.64 eV (12%)"}, "vibrations": "from the clean face and estimated", "log10_prefactor_per_second_at_400_C": 13.2, "notes_on_the_results": {"doubts": ["By r²SCAN+rVV10 at 400 °C its product mostly falls back, so its rate rests on the assumed further step, and would be higher if that is quicker, as when its parts move apart on the metal or one of them desorbs.", "Its saddle wasn't followed down to the reactants and the products.", "Other bonds changed too, or an inhibitor was pushed up, and the energies include that."]}}, "other_reactions": [{"equation": "MoCl₅ → its products* (Mo–Cl parted)", "doubts": ["Some of these results are doubtful; see the notes after them."], "r²SCAN+rVV10": {"reaction_energy_eV": -3.79}, "notes_on_the_results": {"doubts": ["No barrier was found.", "At 400 °C its product mostly falls back.", "That nothing hinders its way from the gas is the learned potential's finding alone."]}}]}, "ZrO₂": "It wasn't calculated, since this layer isn't shown to stay at any of these temperatures, by any of the methods."}, "comparison": {"about": "These are calculated steps on ideal slabs, and no forecast of whether or where a film grows, even where the methods agree. A rule that we built on such steps called 22 of 50 published cases of selective deposition rightly (44%), where always saying “no selectivity” gets 25. What follows comes from the same states as the rates above. The precursor's uptake is how often an empty site gains it for at least a second. Where the bound molecule stays that long, every collision is assumed to count, less any that a calculated saddle before that state turns back. Otherwise it's the collisions times the chance of its likeliest reaction that leaves its central atom there. It has a range where a product can fall back or carry that atom off, or where the whole molecule, if it ignored its neighbours, would fill most sites but leaves within a second, as the further step that uses that state up takes a second or no time. Where r²SCAN+rVV10 has a by-product leave within that second, its calculated exit is the further step, and gives no range. By our own criterion the inhibitor stays where a lone molecule takes the layer's form within 100 s at 100 Pa, and then can't return to the gas within a second. A form that loses an H to a metal, or an acidic one to a bare metallic nitride's N or a metal's adsorbed O (whose hop to the metal is assumed), stays instead unless it's over 0.2 eV uphill in free energy, with that H adsorbed or gone as H₂ at 0.1 Pa, and always where we lack the H's energy. The layer is then taken to be complete, unless heat removes one of its molecules, or takes one over the top of a scission on a metal (other than a β hydrogen's), within a second, which may only thin it, and the precursor then has no rate. Nor has it where a form that wouldn't last crosses such a top, or loses one of two fragments other than H, sooner than it returns to the gas. Otherwise, where no form stays the surface is taken to be clean, though a few molecules may still break there, and where only another form does, whose layer wasn't calculated, the precursor has no rate. A layer is full by our own cut-off on what a further molecule gains, and a missing molecule's site is as it was before the inhibitor came. Further bonds, cross-links and reactions of a molecule's leftover ligands are left out, and only a few sorts of loss were searched. A form that has given off a by-product is assumed not to return, though on a hydroxylated oxide it might, by taking a neighbouring OH's proton.", "the_inhibitor's_fate": {"Mo(110)": {"note": "These leave out its decomposition, which has no calculated rate.", "r²SCAN+rVV10": ["stays unless it decomposes", "stays unless it decomposes", "stays unless it decomposes"], "rev-vdW-DF2": ["stays unless it decomposes", "stays unless it decomposes", "stays unless it decomposes"], "optB88-vdW": ["stays unless it decomposes", "stays unless it decomposes", "stays unless it decomposes"]}, "ZrO₂": {"r²SCAN+rVV10": ["doesn't stay by the paths that were found", "doesn't stay by the paths that were found", "doesn't stay"], "rev-vdW-DF2": ["doesn't stay by the paths that were found", "doesn't stay by the paths that were found", "doesn't stay"], "optB88-vdW": ["doesn't stay by the paths that were found", "doesn't stay by the paths that were found", "doesn't stay"], "HSE06-D3(BJ)": ["doesn't stay by the paths that were found", "doesn't stay by the paths that were found", "doesn't stay"], "ωB97M-V": ["doesn't stay by the paths that were found", "doesn't stay by the paths that were found", "doesn't stay"]}}, "log10_of_the_precursor's_uptake_on_Mo(110)_over_that_on_ZrO₂": {"without the inhibitor": {"r²SCAN+rVV10": [0.0, 0.0, 0.0], "rev-vdW-DF2": [0.0, 0.0, 0.0], "optB88-vdW": [0.0, 0.0, 0.0], "spread": [0.0, 0.0, 0.0]}}, "at_400_C": {"the inhibitor": "By r²SCAN+rVV10, on Mo(110) the inhibitor stays unless it decomposes, and on ZrO₂ it doesn't stay by the paths that were found. On Mo(110) one more molecule would still lower the free energy, by about 0.5 eV, so a real layer may be denser, and may block better. On Mo(110) no rate is given for the layer's loss by heat. The film's own surface is like Mo(110), so in this model further doses of the inhibitor would fare on the film as they do there.", "without the inhibitor": "By r²SCAN+rVV10, on Mo(110) the precursor binds by 6.8 eV and stays, and is assumed to be taken up at every collision, which is an upper limit, as any barrier on its way in is left out. On ZrO₂ the precursor binds by 3.3 eV and stays, and is assumed to be taken up at every collision, which is an upper limit, as any barrier on its way in is left out. On ZrO₂ the face has to rearrange to reach its bound state. Its calculated uptake is within tenfold on the two by all 3 methods. It's over 1 s⁻¹ on both by all 3 methods."}}, "run_times": {"about": "Measured hours of all the calculations that this pair draws on, most of which other records share. A card is a GPU.", "programs": ["dft", "dft", "PET-MAD-S 1.6.0", "simple-dftd3 1.7"], "r²SCAN+rVV10": {"core_hours": 969.41, "card_hours": 0.27}, "rev-vdW-DF2": {"core_hours": 109.29}, "optB88-vdW": {"core_hours": 108.84}, "HSE06-D3(BJ)": {"core_hours": 7.18, "card_hours": 0.14}, "ωB97M-V": {"core_hours": 38.98, "card_hours": 0.28}, "searches, and other runs": {"core_hours": 349.43, "card_hours": 0.21}}}